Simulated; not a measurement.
{"formula": "SrFeO3", "space_group": "C222_1", "property": "magnetocrystalline anisotropy and orbital moments", "method": {"name": "r²SCAN with spin–orbit coupling, in the projected form, by second variation, without the spins' canting", "program": "dft", "known_error": "Our tests hardly cover such a crystal, and so don't give its error. r²SCAN has no unique form for spins that can tilt. On 60 random magnets with small cells, in the DFT code but with older PAW data and coarser k-meshes, the spin–orbit part in its multicollinear form, which we trust less, differed from the projected form's by a median of 21%, and had the other sign for 6."}, "notes": ["The anisotropy is for 0 K, and includes the dipolar energy. We haven't tested the orbital moments against measurements.", "An element's sites are numbered as they come in the structure.", "The remaining notes are on the crystal's structure and ground state.", "In our tests on oxides, the gap in r²SCAN with a U missed measured ones by 0.5 eV on average, and was about as often too wide as too narrow.", "r²SCAN+U can choose the wrong magnetic order, or give one to a crystal that really has none."], "caution": "Some of these results are doubtful; see the notes after them.", "structure": {"cell": {"a": 5.483, "b": 9.486, "c": 9.289}, "sites": [["Sr", "4a", 0.0202, 0, 0], ["Sr", "4b", 0, 0.3346, 0.25], ["Fe", "8c", 0.0145, 0.3344, 0.8877], ["O", "4a", 0.5465, 0, 0], ["O", "4b", 0, 0.8182, 0.25], ["O", "8c", 0.2235, 0.247, 0.4798], ["O", "8c", 0.2315, 0.4134, 0.7222]], "relaxed_in": "r²SCAN+U (U = 2.5 eV on Fe)", "starting_structure": "a guess, made by putting other elements into another crystal's structure, and relaxing or resizing it with learned potentials"}, "values": {"anisotropy_constant_MJ_per_m3": 0.056, "anisotropy_energy_meV_per_magnetic_atom": 0.021, "easy_axis": "b", "hard_axis": "a", "direction_is_clear_of_the_known_error": false, "orbital_moments_μB": {"spins along b": {"Fe": 0.011, "O1": 0.001, "O3": 0.003}, "spins along c": {"Fe": 0.012, "O1": 0.003, "O3": 0.003}}}, "ground_state": {"method": "r²SCAN+U", "program": "dft", "energy_above_hull_meV_per_atom": 47, "magnetic_order": "antiferromagnetic"}, "notes_on_the_results": {"notes": ["In the calculated order, spins are opposed in all of the Fe–Fe pairs at 2.56 Å. The real crystal's pattern can be another.", "These values may be far off, even in sign, since it is an insulator whose Fe has 4 of one spin's d orbitals, and none of the other's, over 80% full.", "Spin–orbit coupling is added to the collinear state by second variation. In r²SCAN the spin moments within atomic spheres are Fe ±3.06, O1 ±0.15, O3 ±0.15 μB. This calculation leaves out the U, so its moments and gap differ from the ground state's. Without spin–orbit coupling, and on a rough k-mesh, the gap is about 0.2 eV.", "The easiest direction comes out as b. Spins along c cost 0.0211 meV per magnetic atom more, and along a, the hardest, 0.0567. The barrier between the first two is K = 0.056 MJ/m³, to within about 0.009 from the k-points and their smearing. K is less than semilocal functionals usually miss by in an insulator, so which direction is easier isn't settled.", "In meV per magnetic atom, the energy along c less that along b is made of −0.073 from spin–orbit coupling in second variation and +0.094 from the dipolar fields between the atoms (without a sample's shape). Half the change in each element's spin–orbit energy is Sr −0.005, Fe −0.073, O +0.004. That splits what two elements cause together equally between them, and would add up to the first part if second order were exact.", "Orbital moments are means over a site's atoms, projected on orthogonalised (Löwdin) atomic orbitals, in second variation, and positive where parallel to the atom's spin.", "The dipolar part is summed over the spin density of the run without spin–orbit coupling. It leaves out each atom's field on itself, taking an atom to be all the points that lie nearest to it. With touching spheres as the atoms, it would be +0.095 meV per magnetic atom, in place of +0.094.", "In its projected form, r²SCAN sees the spin density only along the direction that is being tested, so a tilt of the spins away from that direction has no exchange field. Symmetry lets the spins cant when they lie along some of these directions. The projected form leaves out the energy of that canting, which can exceed the whole anisotropy, and reverse its sign. Second variation in the multicollinear form, which includes canting but can also give an ion a false anisotropy, above all one of spin ½, would make the whole energy along c less that along b −0.081 meV per magnetic atom, in place of +0.021, and c the easiest direction.", "The finest k-mesh has 600 points, with a smearing of 0.05 eV. The directions are compared by their free energies at that smearing. The PAW data and the cutoff, of 594 eV, are the defaults of the DFT code.", "The remaining notes are on the crystal's structure and ground state.", "The crystal lies 47 meV per atom above another structure of this formula, one from the Materials Project in space group Pm-3m."]}, "run_times": {"this_property": ["r²SCAN single point (20 atoms, 75 k-points, spin-polarised): 36 s on 4 vCPUs (Intel Xeon).", "NumPy and SciPy, dipolar sum over the spin density: 11 s on 4 vCPUs (Intel Xeon).", "r²SCAN single point with force-theorem magnetic anisotropy, continued from the converged state, 2 runs (20 atoms, 75 k-points, 600-point k-mesh for the non-self-consistent bands, spin-polarised): 6.1 to 8.1 min each on 4 vCPUs (Intel Xeon).", "Together these used 60 vCPU-minutes."]}}